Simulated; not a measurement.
{"formula": "Y2CoSi", "space_group": "Amm2", "property": "relaxed structure and formation energy", "method": {"name": "r²SCAN", "program": "dft", "known_error": "On magnetic metals in our tests, it missed measured formation enthalpies by 0.08 eV per atom and volumes by 2% on average. Its competing phases and elements may have used any of our builds. Put on one zero, their energies agreed within 0.13 meV per atom in nine of ten, but about one magnetic run in fifty ended in another state."}, "notes": ["A learned potential took the relaxation's first steps, and DFT finished it. No distortion of lower symmetry was looked for, except any that an order of spins or orbitals brings, so the crystal may be unstable against one.", "The hull is built from a list of measured and predicted phases of these elements, in the same method. Most of those were relaxed by a learned potential and then loosely by DFT, which in a few left the potential's cell as it was.", "In our tests the cohesive energies of 22 transition metals missed by 0.4 eV per atom on average, and a compound carries its elements' errors in proportion.", "The states at the Fermi level are averaged over about 0.1 eV.", "A label such as Y1 counts that element's sites, in the structure's order.", "The formation energy is relative to hcp Y (ferromagnetic in r²SCAN, unlike the real metal; the moments lower that metal by about 40 meV per Y atom), ferromagnetic fcc Co (lower in r²SCAN than its usual form) and diamond Si.", "Our list of phases has no other structure of this formula, so none was compared.", "r²SCAN puts the magnetic metals Cr, Fe and Co too low in energy beside many of their compounds, so one that has been made can seem unstable, most of all where that element is among its competing phases. In our tests, the formation energies of CoSb, Co₂P, Zr₂Co, HfCo₂, FeGe, FeSi and Cr₃Si lay about 0.1 to 0.2 eV per atom above measured ones, but those of Pt's alloys with Cr or Fe (CrPt₃, FePt, FePt₃ and Fe₃Pt) lay about as far below.", "r²SCAN can give a metal moments that are too large, or that the real one lacks, and can choose the wrong order."], "structure": {"cell": {"a": 4.012, "b": 4.008, "c": 10.781}, "sites": [["Y", "2a", 0, 0, 0], ["Y", "2b", 0.5, 0, 0.2794], ["Co", "2a", 0, 0, 0.7065], ["Si", "2b", 0.5, 0, 0.574]], "relaxed_in": "r²SCAN", "before_relaxation": {"source": "a calculated one from the Open Quantum Materials Database", "space_group": "Amm2", "cell": {"a": 3.897, "b": 4.114, "c": 10.509}, "sites": [["Y", "2a", 0, 0, 0], ["Y", "2b", 0.5, 0, 0.2824], ["Co", "2a", 0, 0, 0.7116], ["Si", "2b", 0.5, 0, 0.5806]]}}, "values": {"formation_energy_eV_per_atom": -0.496, "energy_above_hull_meV_per_atom": 73, "cohesive_energy_eV_per_atom": 4.91, "band_gap_eV": 0.0, "states_at_fermi_level_per_eV_per_atom": 0.65, "unenhanced_sommerfeld_coefficient_mJ_per_K2_per_mol_of_atoms": 1.54, "density_g_per_cm3": 5.07, "volume_Å3_per_atom": 21.67, "magnetic_order": "ferromagnetic", "kind_of_order_is_decided_in_this_method": true, "net_moment_μB_per_formula_unit": 0.88, "dimensions_of_bonding": 3, "is_polar": true, "nearest_neighbours_Å": {"Co–Si": 2.46, "Y–Co": 2.94, "Y–Si": 2.95}, "neighbours": {"Y1": "4 Si at 2.95 Å, 3 Co (2 at 3.00 and 1 at 3.16 Å) and 6 Y (2 at 3.62 and 4 at 3.70 Å)", "Y2": "4 Co at 2.94 Å, 3 Si (2 at 2.99 and 1 at 3.18 Å) and 6 Y (2 at 3.62 and 4 at 3.70 Å)", "Co": "2 Si at 2.46 Å (109° apart) and 7 Y (4 at 2.94, 2 at 3.00 and 1 at 3.16 Å)", "Si": "2 Co at 2.46 Å (109° apart) and 7 Y (4 at 2.95, 2 at 2.99 and 1 at 3.18 Å)"}, "lowest_mixture_of_other_formulas": [{"formula": "Y5Si3", "space_group": "P6_3/mcm", "share_of_atoms": 0.64, "formation_energy_eV_per_atom": -0.784, "structure_is_from": "the Materials Project"}, {"formula": "Y3Co8", "space_group": "Im-3m", "share_of_atoms": 0.33, "formation_energy_eV_per_atom": -0.14, "structure_is_by_analogy": true}, {"formula": "YCoSi", "space_group": "P4/nmm", "share_of_atoms": 0.03, "formation_energy_eV_per_atom": -0.702, "structure_is_by_analogy": true}], "energy_above_that_mixture_meV_per_atom": 73}, "notes_on_the_results": {"notes": ["The relaxed crystal is itself among the listed phases, one from OQMD."]}, "run_times": {"relaxation_and_ground_state": ["The learned potential PET-OMat, first guess at the structure, which DFT may not use (4 atoms): 9 s on 4 vCPUs (AMD EPYC).", "r²SCAN single point, 9 runs: from 7 s (4 atoms, 120 k-points, spin-polarised) to 31 s (8 atoms, 288 k-points, spin-polarised, light settings) on 4 vCPUs (AMD EPYC), summing to 3.0 min.", "r²SCAN single point, 5 runs (spin-polarised): from 13 s (8 atoms, 240 k-points, light settings) to 33 s (8 atoms, 539 k-points) on 16 vCPUs (AMD EPYC), summing to 2.1 min.", "r²SCAN relaxation, 4 runs (spin-polarised): from 13 s (4 atoms, 480 k-points, 6 steps) to 63 s (8 atoms, 1,300 k-points, 4 steps) on 16 vCPUs (AMD EPYC), summing to 2.5 min.", "r²SCAN single point with band energies (4 atoms, 2,600 k-points, bands at 375 k-points, spin-polarised): 75 s on 16 vCPUs (AMD EPYC).", "Together these used 1.8 vCPU-hours."]}}